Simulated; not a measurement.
{"formula": "YAl2Ge2", "space_group": "P-3m1", "property": "electron–phonon coupling and superconductivity", "method": {"name": "Harmonic phonons and their coupling to the electrons by linear response in r²SCAN, without spin–orbit coupling, and then the isotropic Eliashberg equations, with an assumed μ* of 0.13, the conventional value (arXiv:cond-mat/9604124), which we take at the phonons' root mean square energy", "program": "dft", "known_error": "In our tests on 39 superconductors it gave 0.3 to 5.5 times the measured transition temperature, and typically 1.3 times, on 20 its λ was typically 1.5 times the value inferred from experiment, and a few metals that hardly superconduct, or don't, got transitions of up to 12 K."}, "notes": ["The mesh of phonons stands for a supercell 13 Å wide. The electrons' smearing of 0.4 eV, with which the phonons were calculated, can hide a weak charge-density wave. For the sums over the Fermi surface, the phonons and their coupling were interpolated onto a much denser mesh.", "A transition temperature of zero means that none was found down to 0.1 K."], "caution": "Some of these results are doubtful; see the notes after them.", "values": {"electron_phonon_coupling_lambda": 0.32, "lambda_by_the_element_that_moves": {"Y": 0.09, "Al": 0.1, "Ge": 0.14}, "three_lowest_branches_share_of_lambda_percent": 39, "most_strongly_coupled_share_of_the_zone_that_gives_half_of_lambda_percent": 40, "superconducting_temperature_K": 0.0, "superconducting_temperature_at_other_mu_star_K": {"0.10": 0.15, "0.16": 0}, "superconducting_temperature_anisotropic_K": 0.0, "sommerfeld_coefficient_with_phonon_enhancement_mJ_per_K2_per_mol_of_formula_units": 4.5, "states_of_both_spins_at_fermi_level_per_eV_per_atom": 0.29, "plasma_energy_eV": 4.8, "root_mean_square_fermi_speed_1e6_m_per_s": 0.79, "coupling_weighted_logarithmic_mean_phonon_energy_meV": 16, "coupling_weighted_root_mean_square_phonon_energy_meV": 21, "lambda_times_mean_square_phonon_energy_meV2": 150, "phonon_energy_below_which_half_of_lambda_lies_meV": 16, "highest_phonon_energy_meV": 40}, "structure": {"cell": {"a": 4.238, "c": 6.656}, "sites": [["Y", "1a", 0, 0, 0], ["Al", "2d", "1/3", "2/3", 0.3566], ["Ge", "2d", "1/3", "2/3", 0.7398]], "relaxed_in": "r²SCAN", "starting_structure": "a measured one from the Crystallography Open Database"}, "ground_state": {"method": "r²SCAN", "program": "dft", "energy_above_hull_meV_per_atom": 0, "magnetic_order": "none"}, "notes_on_the_results": {"notes": ["With an eighth of the points on the mesh for the Fermi surface, λ comes out 1% lower. The full mesh's density of states is within 3% of the converged one. The phonons' own mesh wasn't refined. At q = (0.5, 0, 0) and q = (0.5, 0, 0.5) in the reciprocal axes of the cell that is given, where a distortion would double the primitive cell, the phonons are merely interpolated, so an instability there could be missed."]}, "run_times": {"this_property": ["r²SCAN single point, 2 runs (5 atoms): 5 s (108 k-points) and 9 s (972 k-points) on 4 vCPUs (AMD EPYC).", "r²SCAN relaxation (5 atoms, 450 k-points, 4 steps): 11 s on 4 vCPUs (AMD EPYC).", "r²SCAN DFPT electron–phonon coupling with its ground state, Boltzmann resistivity and Eliashberg equations (5 atoms, 486 k-points, 18-point q-mesh, 9,216-point fine k- and q-mesh): 17 min on 60 vCPUs (Intel Xeon).", "Together these used 17 vCPU-hours."]}}